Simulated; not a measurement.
{"material": "amorphous SiO₂/largely crystalline HfO₂ with an oxide layer of 50% Ba and 50% Yb", "family": "dipole layers between amorphous silica and largely crystalline hafnia", "design": {"dopant": "Ba", "codopant": "Yb", "share": 50}, "added_cations_1e14_per_cm2": {"Ba": 3.63, "Yb": 3.63}, "method": "Learned potentials made this structure. NEP89 quenched the two films, and PET-MAD relaxed them, and then, with every mass set to 25 u, melted the middle of the stack at 5000 K, held it at 3200 K for 4.5 ps, cooled it to 1400 K in 9 ps and then to 100 K, and relaxed it. r²SCAN in VASP at 420 eV (PAW, Γ point, dipole correction) then relaxed it for up to 12 steps, towards 0.12 eV/Å. Atoms tagged 0 stayed where the potentials put them, and those tagged 2 moved as one body. A threshold shift is the vacuum step of a blank, which is the same stack with a layer of HfO₂, less this stack's. The learned potential is poor for open 4f shells, so it melted Lu in place of Yb, and only the DFT relaxation tells the two apart. There Yb is trivalent, with its 4f electrons held in the core, so their levels are left out of the gap. Our DFT code has no PAW file of Eu, Gd or Yb with 4f in the core, so VASP calculated these cells. The undoped ones are our DFT code's.", "check_against_measurements": "This method missed its check: for six elements, differences between mean shifts were 0.32 V off, where 0.25 was allowed and predicting no change gives 0.44. That supports a large change's direction, and not its size. The other quantities are unchecked. No measured shift was compared for Ba. No measured shift was compared for Yb.", "limits": "There is no silicon channel, gate metal or fixed charge, and the layer was put at the interface by hand. The potentials have no explicit long-range electrostatics. PET-MAD's energies favour large dipoles more than r²SCAN's do, so it probably exaggerates differences between layers. The slab's free faces can set its gap. The melt's height is fixed by an assumed volume for each oxide, which the added thickness mostly repeats.", "note": "This is one small glass. Its step scatters from glass to glass by 0.6 to 1.2 V, depending on the layer, so only the mean of many is a prediction. A state's shares are of its weight inside VASP's PAW spheres, and another division would give other shares.", "zero_of_the_shifts": "The blank only adds HfO₂ to HfO₂, which should shift nothing, yet its vacuum step lies 0.26 ± 0.05 V from that of the stack with no layer, for an unknown cause. So the zero of these shifts is unsure by about that much, and those from the blank were mostly more negative than the measured ones.", "threshold_shift_of_all_cells_V": {"mean": -0.922, "standard_error": 0.08, "cells": 127, "mean_from_the_stack_with_no_layer": -0.654}, "r2SCAN": {"vacuum_step_hafnia_less_silica_eV": -1.17, "slab_gap_eV": 4.062, "highest_filled_state_shares": {"O": 0.9, "Si": 0.01, "Hf": 0.0, "Ba": 0.07, "Yb": 0.03}, "lowest_empty_state_shares": {"O": 0.2, "Si": 0.0, "Hf": 0.76, "Ba": 0.02, "Yb": 0.02}, "threshold_shift_V": -0.474, "largest_force_left_eV_per_angstrom": 0.215, "dopants": {"Ba": {"effective_coordination_number": 4.84, "oxygen_bond_angstrom": 2.723, "share_of_its_oxygens_on_Si": 0.41, "share_of_its_oxygens_on_Hf": 0.64}, "Yb": {"effective_coordination_number": 4.9, "oxygen_bond_angstrom": 2.172, "share_of_its_oxygens_on_Si": 0.29, "share_of_its_oxygens_on_Hf": 0.65}}, "Si_O_Si_bridges": 44, "oxygens_on_one_Si": 8, "O_O_bonds": 0}, "structure_from_the_learned_potentials": {"cell_angstrom": [10.5, 10.5, 30.0], "elements": "O O O O O O Si Si Si O O O Si O Si Si Si Si O O O O O Si O O O Si O O Si O O O Si O O O Si O O Si O O O O O Si Si O Si O O O O O Si O O Si O Si O Si Si Si O O Si O O O O Hf Hf O Hf Hf O O Hf O O O Hf O O O O O O O Hf O Hf O O O O O Hf Hf O O O Hf Hf Hf O Hf O Hf O O O Hf O Hf O O O O O Hf O O O O O Hf O O Hf O Hf O O O Hf O O Hf Hf O O Ba O O O Yb O O Yb O O Yb Yb Ba Ba O Ba O", "tags": "110011000000110100011000011101011011011011000001000010111000010101010111122221121222212121222121212221222112111121121212212111122212111111112212111111111111111111", "positions_angstrom": [[0.664, 5.337, 12.553], [3.036, 5.649, 11.247], [2.245, 6.961, 6.265], [9.739, 0.756, 5.479], [1.24, 9.833, 12.769], [7.638, 10.322, 9.839], [4.377, 3.445, 7.047], [8.325, 4.834, 6.827], [2.793, 5.748, 7.194], [3.972, 4.904, 6.414], [1.731, 2.239, 9.117], [9.006, 8.667, 5.806], [4.439, 10.168, 14.18], [5.946, 0.217, 14.526], [6.05, 4.673, 9.055], [8.666, 0.684, 10.716], [5.438, 9.182, 6.883], [8.047, 7.608, 6.604], [8.058, 1.578, 7.25], [1.671, 1.546, 11.577], [3.829, 7.998, 10.632], [2.16, 9.079, 8.016], [0.265, 2.458, 7.055], [9.608, 6.411, 8.838], [4.755, 3.789, 8.607], [7.087, 3.948, 10.069], [6.357, 8.193, 11.397], [0.077, 9.258, 11.761], [3.973, 8.956, 6.208], [8.721, 4.314, 12.172], [6.451, 1.424, 7.127], [7.924, 1.894, 11.495], [2.944, 4.157, 13.515], [10.213, 9.863, 7.686], [10.076, 4.854, 11.437], [0.288, 3.651, 10.675], [1.187, 9.284, 5.608], [5.396, 5.9, 9.89], [1.77, 0.848, 13.042], [9.506, 5.06, 7.94], [9.566, 5.968, 10.383], [2.345, 5.479, 12.754], [5.422, 9.258, 8.526], [1.712, 4.614, 7.666], [3.032, 2.526, 6.933], [6.487, 8.022, 6.477], [5.645, 2.652, 6.415], [3.872, 6.488, 10.065], [9.346, 2.083, 6.389], [3.34, 6.514, 8.506], [2.411, 8.58, 6.48], [6.914, 4.845, 7.674], [5.306, 0.927, 17.708], [8.411, 7.38, 8.212], [0.556, 9.363, 10.204], [9.941, 1.326, 9.967], [0.779, 2.152, 10.382], [0.404, 7.352, 8.609], [8.251, 6.157, 5.89], [1.647, 2.975, 7.688], [6.047, 0.08, 6.324], [4.941, 8.869, 11.445], [5.942, 1.275, 8.66], [7.446, 3.46, 11.548], [10.173, 9.781, 6.065], [6.031, 10.405, 9.502], [8.738, 3.546, 5.906], [4.423, 9.091, 12.974], [0.667, 8.96, 8.63], [6.313, 3.45, 12.637], [10.117, 7.825, 12.261], [4.188, 9.392, 15.582], [2.068, 4.489, 20.924], [2.015, 4.449, 22.989], [9.012, 4.443, 22.995], [0.263, 0.307, 22.697], [0.268, 7.032, 24.09], [7.41, 8.79, 20.265], [5.562, 9.524, 20.793], [7.266, 5.558, 22.71], [2.156, 2.88, 15.322], [7.266, 0.309, 22.704], [5.518, 5.889, 24.521], [0.248, 3.029, 22.506], [3.764, 1.779, 24.09], [8.843, 4.172, 20.742], [2.013, 0.639, 24.507], [7.125, 2.783, 18.758], [5.512, 3.077, 24.474], [2.496, 10.005, 19.276], [2.023, 8.332, 24.453], [3.782, 8.281, 22.502], [0.259, 1.781, 24.089], [8.56, 5.088, 17.779], [3.773, 7.034, 24.09], [7.583, 9.489, 18.363], [9.019, 8.33, 24.467], [5.671, 4.156, 20.729], [2.019, 5.892, 24.513], [2.007, 3.079, 24.456], [5.518, 9.694, 22.986], [7.309, 5.019, 19.353], [9.015, 0.634, 24.515], [3.768, 0.309, 22.695], [5.523, 8.331, 24.465], [8.49, 0.946, 18.364], [3.595, 3.282, 20.301], [5.518, 4.443, 22.998], [5.611, 5.996, 14.732], [6.678, 2.226, 20.681], [10.165, 10.245, 18.081], [10.392, 5.455, 17.059], [5.51, 0.634, 24.513], [6.69, 3.543, 15.68], [0.479, 5.086, 18.966], [7.262, 1.78, 24.097], [3.899, 3.541, 18.424], [9.014, 9.693, 22.988], [7.815, 0.735, 20.209], [9.021, 5.887, 24.519], [3.772, 3.03, 22.509], [7.538, 6.883, 19.806], [3.77, 5.556, 22.705], [1.254, 0.922, 18.483], [1.863, 1.598, 16.802], [4.845, 1.577, 20.352], [7.903, 0.52, 16.474], [9.006, 3.077, 24.473], [7.26, 3.027, 22.512], [2.017, 9.698, 22.982], [9.174, 9.19, 20.903], [0.265, 5.555, 22.704], [4.47, 10.234, 19.244], [1.886, 2.155, 19.985], [0.276, 3.594, 20.218], [10.082, 2.218, 18.84], [9.771, 8.923, 14.809], [7.144, 8.079, 16.096], [5.456, 3.028, 17.295], [9.293, 5.998, 15.298], [0.262, 8.28, 22.504], [7.271, 7.034, 24.096], [6.102, 9.77, 16.584], [7.272, 8.278, 22.507], [2.35, 6.708, 13.816], [3.756, 6.97, 16.268], [5.957, 5.086, 17.818], [1.293, 4.481, 16.014], [0.299, 7.359, 17.243], [5.099, 4.098, 14.142], [3.27, 0.796, 13.76], [5.08, 10.392, 10.803], [9.181, 8.778, 16.722], [4.968, 8.79, 18.016], [9.263, 10.262, 11.925], [0.255, 7.208, 14.157], [7.226, 5.67, 16.107], [8.218, 1.669, 14.28], [7.528, 7.862, 13.391], [0.936, 1.799, 14.053], [0.566, 7.618, 19.992], [4.108, 3.039, 15.726]]}, "structure_after_r2SCAN": {"cell_angstrom": [10.5, 10.5, 30.0], "elements": "O O O O O O Si Si Si O O O Si O Si Si Si Si O O O O O Si O O O Si O O Si O O O Si O O O Si O O Si O O O O O Si Si O Si O O O O O Si O O Si O Si O Si Si Si O O Si O O O O Hf Hf O Hf Hf O O Hf O O O Hf O O O O O O O Hf O Hf O O O O O Hf Hf O O O Hf Hf Hf O Hf O Hf O O O Hf O Hf O O O O O Hf O O O O O Hf O O Hf O Hf O O O Hf O O Hf Hf O O Ba O O O Yb O O Yb O O Yb Yb Ba Ba O Ba O", "tags": "110011000000110100011000011101011011011011000001000010111000010101010111122221121222212121222121212221222112111121121212212111122212111111112212111111111111111111", "positions_angstrom": [[0.609, 5.38, 12.547], [2.999, 5.684, 11.252], [2.245, 6.961, 6.265], [9.739, 0.756, 5.479], [1.212, 9.865, 12.777], [7.642, 10.31, 9.808], [4.377, 3.445, 7.047], [8.325, 4.834, 6.827], [2.793, 5.748, 7.194], [3.972, 4.904, 6.414], [1.731, 2.239, 9.117], [9.006, 8.667, 5.806], [4.397, 10.235, 14.135], [5.89, 0.304, 14.488], [6.05, 4.673, 9.055], [8.648, 0.697, 10.685], [5.438, 9.182, 6.883], [8.047, 7.608, 6.604], [8.058, 1.578, 7.25], [1.601, 1.59, 11.585], [3.788, 8.018, 10.615], [2.16, 9.079, 8.016], [0.265, 2.458, 7.055], [9.608, 6.411, 8.838], [4.755, 3.789, 8.607], [7.095, 3.948, 10.051], [6.312, 8.215, 11.333], [0.061, 9.285, 11.756], [3.973, 8.956, 6.208], [8.724, 4.257, 12.153], [6.451, 1.424, 7.127], [7.856, 1.87, 11.469], [2.856, 4.207, 13.503], [10.213, 9.863, 7.686], [10.049, 4.872, 11.425], [0.297, 3.715, 10.617], [1.187, 9.284, 5.608], [5.376, 5.888, 9.904], [1.72, 0.892, 13.043], [9.506, 5.06, 7.94], [9.519, 5.991, 10.386], [2.278, 5.539, 12.746], [5.422, 9.258, 8.526], [1.712, 4.614, 7.666], [3.032, 2.526, 6.933], [6.487, 8.022, 6.477], [5.645, 2.652, 6.415], [3.855, 6.5, 10.068], [9.346, 2.083, 6.389], [3.34, 6.514, 8.506], [2.411, 8.58, 6.48], [6.914, 4.845, 7.674], [5.211, 1.083, 17.654], [8.411, 7.38, 8.212], [0.554, 9.378, 10.201], [9.91, 1.376, 9.946], [0.752, 2.196, 10.366], [0.404, 7.352, 8.609], [8.251, 6.157, 5.89], [1.647, 2.975, 7.688], [6.047, 0.08, 6.324], [4.899, 8.898, 11.417], [5.942, 1.275, 8.66], [7.424, 3.446, 11.529], [10.173, 9.781, 6.065], [6.027, 10.405, 9.501], [8.738, 3.546, 5.906], [4.406, 9.13, 12.953], [0.667, 8.96, 8.63], [6.292, 3.475, 12.616], [10.092, 7.86, 12.271], [4.122, 9.475, 15.542], [1.881, 4.664, 20.841], [1.822, 4.65, 22.888], [8.82, 4.644, 22.894], [0.071, 0.508, 22.596], [0.076, 7.233, 23.989], [7.202, 8.963, 20.196], [5.359, 9.702, 20.723], [7.074, 5.759, 22.609], [2.05, 2.99, 15.288], [7.074, 0.51, 22.603], [5.325, 6.09, 24.42], [0.055, 3.23, 22.405], [3.572, 1.98, 23.989], [8.679, 4.369, 20.662], [1.821, 0.84, 24.406], [6.988, 2.97, 18.699], [5.319, 3.278, 24.373], [2.344, 10.186, 19.244], [1.831, 8.533, 24.352], [3.59, 8.482, 22.401], [0.067, 1.982, 23.988], [8.432, 5.292, 17.73], [3.58, 7.235, 23.988], [7.471, 9.591, 18.282], [8.826, 8.531, 24.366], [5.496, 4.347, 20.648], [1.826, 6.094, 24.412], [1.814, 3.28, 24.355], [5.326, 9.895, 22.884], [7.157, 5.206, 19.271], [8.822, 0.835, 24.414], [3.575, 0.51, 22.594], [5.33, 8.532, 24.364], [8.334, 1.049, 18.329], [3.419, 3.472, 20.22], [5.325, 4.644, 22.897], [5.516, 6.07, 14.639], [6.493, 2.422, 20.59], [10.025, 10.36, 18.039], [10.257, 5.58, 16.981], [5.317, 0.835, 24.412], [6.579, 3.658, 15.648], [0.336, 5.193, 18.869], [7.07, 1.981, 23.996], [3.772, 3.709, 18.358], [8.821, 9.894, 22.887], [7.5, 0.854, 20.097], [8.829, 6.088, 24.418], [3.58, 3.231, 22.408], [7.419, 7.062, 19.737], [3.578, 5.757, 22.604], [1.083, 1.065, 18.453], [1.724, 1.77, 16.805], [4.663, 1.777, 20.273], [7.787, 0.66, 16.449], [8.813, 3.278, 24.372], [7.068, 3.228, 22.411], [1.824, 9.899, 22.881], [8.962, 9.416, 20.819], [0.072, 5.756, 22.603], [4.309, 10.436, 19.185], [1.727, 2.336, 19.911], [0.108, 3.739, 20.152], [9.903, 2.324, 18.828], [9.648, 9.034, 14.766], [7.021, 8.19, 16.059], [5.337, 3.175, 17.248], [9.169, 6.124, 15.236], [0.07, 8.481, 22.403], [7.078, 7.235, 23.995], [5.999, 9.89, 16.567], [7.08, 8.48, 22.406], [2.288, 6.778, 13.798], [3.709, 7.052, 16.229], [5.824, 5.253, 17.732], [1.109, 4.561, 15.923], [0.211, 7.472, 17.114], [5.034, 4.15, 14.085], [3.231, 0.855, 13.716], [5.06, 10.423, 10.79], [9.069, 8.9, 16.681], [4.841, 8.976, 18.005], [9.252, 10.292, 11.9], [0.202, 7.321, 14.199], [7.112, 5.808, 16.037], [8.159, 1.776, 14.272], [7.46, 8.016, 13.366], [0.873, 1.829, 14.062], [0.295, 7.751, 19.943], [3.99, 3.162, 15.696]]}, "run_times": ["melt and quench of 2 cells with the learned potential PET-MAD, 64 runs (162 atoms): 2,030 to 5,521 s each on 4 vCPUs (AMD EPYC, Intel Xeon).", "r²SCAN relaxation in VASP, 128 runs (162 atoms): 865 to 6,816 s each on 16 vCPUs (AMD EPYC, Intel Xeon).", "HSE06 single point in VASP, 4 runs (162 atoms): 1,138 to 2,024 s each on 16 vCPUs (AMD EPYC, Intel Xeon)."]}